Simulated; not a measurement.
{"conductor": "Rh (fcc)", "grain_boundary": "asymmetric 35.4° boundary (1 -4 1)/(-11 -4 5) (Σ27)", "guest": "C", "series": ["One C atom in each repeat of the asymmetric 35.4° boundary (1 -4 1)/(-11 -4 5) (Σ27) of Rh (fcc)"], "method_of_the_energies": "Plane-wave PAW DFT in our DFT code, at 0 K, without vibrations or spin–orbit coupling. The periodic cell has 224 atoms, and two boundaries about 17 Å apart, which an inversion makes alike. r²SCAN relaxed its atoms (to 0.015 eV/Å, on a coarser mesh, and without the program's test for saddles) and its third vector. The energies are single points on a mesh of 22 k-points in the whole zone, in a single layer along the normal, with a Gaussian smearing of 0.15 eV extrapolated to none, and with the search for lower electronic states on. Those in PBEsol and RPBE are on r²SCAN's structures, scaled evenly to each method's own bulk volume. The plane waves fade out smoothly around 540 eV in r²SCAN, 510 eV in PBEsol and 510 eV in RPBE. The segregation energy is the cost of moving the guest to the boundary from the perfect crystal, so a negative one favours the boundary. In the perfect crystal the guest has the lowest of 3 forms that r²SCAN relaxed, in holes that a learned potential proposed or in an atom's place. That cell is fixed, and has 144 sites and 72 k-points. Any of the host's atoms that are gained or lost count at the bulk's energy. The clean boundary has the same cutoffs and k-points.", "method_of_the_resistance": "Landauer transmission at zero bias between two semi-infinite perfect crystals, from plane-wave PAW DFT in our DFT code, in r²SCAN, PBEsol and LAK (the meta-GGA of Lebeda, Aschebrock and Kümmel), all on one structure. The junction's potential comes from a slab of 313 atoms, with about 15 Å or more of each crystal, k-points that span 38 Å or more, a Gaussian smearing of 0.1 eV and no search for lower electronic states. Each crystal's potential comes from a bulk run of its own. The plane waves fade out smoothly around 540 eV in r²SCAN, 510 eV in PBEsol and 570 eV in LAK. The conductance per area, G, is averaged over the electrons' energies at 300 K, with the atoms at rest, and is summed over 50 inequivalent k-points in r²SCAN, on a fixed mesh of 12×8. With G₁ and G₂ the perfect crystals' ballistic conductances, the specific resistance is 1/G − (1/G₁ + 1/G₂)/2, a formula that takes the arriving electrons' directions to be randomised. 1 fΩ m² is 10⁻¹⁵ Ω m². The junction is one boundary of the periodic cell, cut midway to the next on each side, and not relaxed again. The program's second, refined self-consistent run was left out.", "structure_found_by": "The clean boundary is the lowest that r²SCAN relaxed after a search on learned potentials. The learned potential PET-MAD relaxed one C atom in each of 166 of the boundary's holes, which gave 129 unlike sites that lie within 4 Å of its plane and beside a disturbed atom. This series takes that potential's three lowest, and others spread evenly over its ranks. This one was number 3 from the lowest, and r²SCAN relaxed it, with no annealing. The guests repeat with the cell.", "tests": "For three lone O and C atoms at such boundaries in Ru and Cu, finer meshes at the boundary changed the segregation energy by at most 0.025 eV (2.5%). A finer sum over k-points, with 15 Å of each crystal in place of 11, changed the added resistance by at most 3% of itself. Thicker grains weren't tested with a guest. Without one, grains about 1.7 times as thick changed the resistance by 7% in MoSi2, by 4% in Cu and by under 2% in seven other conductors. On 15 ordered grain boundaries in 11 conductors, 25 Å of each crystal in the slab changed the resistance by at most 0.5%. As a second code, SIESTA with TBtrans repeated 21 of our smaller general boundaries and faults in PBEsol, on the same structures and by the same formula. Of those, 9 had guests, and all were drawn at random. Our DFT code's whole resistance differed from SIESTA's by a median 0.9%, and by at most 19%.", "lab_check": "We found no usable measurement of what a known amount of an impurity adds to a boundary's resistance. On elemental metals' clean boundaries this method missed its lab check, as in earlier studies, since real polycrystals resisted up to several times as much. These energies haven't been compared with measurements.", "geometry": {"chosen": "At random, from the boundaries with unlike planes on the two sides that fit a small periodic cell, are turned by over 15° and lie over 10° from a symmetric one, leaving out those near Σ3 to Σ11. It stands for a general boundary, but isn't a draw from a real film's.", "lower grain": {"plane": "(1 -4 1)", "along_x": "[1 0 -1]"}, "upper grain": {"plane": "(-11 -4 5)", "along_x": "[1 -4 -1]"}, "disorientation_deg": 35.4, "that_smallest_equivalent_rotation's_axis_from_the_boundary's_normal_deg": 18, "sigma": 27, "largest_strain_of_either_grain_in_the_plane_percent": 0.0, "r²SCAN_lattice_constants_A": [3.801, 3.801, 3.801]}, "guests_per_nm2": 1.09, "segregation_energy_eV": {"r²SCAN": -0.99, "PBEsol": -0.97, "RPBE": -0.81}, "resistance": {"r²SCAN": {"specific_resistance_fOhm_m2": 0.467, "conductance_per_fOhm_m2": 1.121, "perfect_crystal's_ballistic_conductance_per_fOhm_m2": {"lower grain": 2.36, "upper grain": 2.35}, "percent_of_channels_reflected": {"lower grain": 52.6, "upper grain": 52.2}, "percent_that_must_reflect_for_want_of_a_channel_at_the_same_wavevector_of_this_cell": {"lower grain": 5.0, "upper grain": 4.0}, "change_in_the_resistance_on_every_other_k_point_percent": 0.6}, "PBEsol": {"specific_resistance_fOhm_m2": 0.478, "conductance_per_fOhm_m2": 1.104, "perfect_crystal's_ballistic_conductance_per_fOhm_m2": {"lower grain": 2.35, "upper grain": 2.33}, "percent_of_channels_reflected": {"lower grain": 52.9, "upper grain": 52.5}, "percent_that_must_reflect_for_want_of_a_channel_at_the_same_wavevector_of_this_cell": {"lower grain": 5.0, "upper grain": 4.0}, "change_in_the_resistance_on_every_other_k_point_percent": 0.4}, "LAK": {"specific_resistance_fOhm_m2": 0.454, "conductance_per_fOhm_m2": 1.144, "perfect_crystal's_ballistic_conductance_per_fOhm_m2": {"lower grain": 2.39, "upper grain": 2.37}, "percent_of_channels_reflected": {"lower grain": 52.2, "upper grain": 51.7}, "percent_that_must_reflect_for_want_of_a_channel_at_the_same_wavevector_of_this_cell": {"lower grain": 6.0, "upper grain": 5.0}, "change_in_the_resistance_on_every_other_k_point_percent": 0.5}}, "its_range_across_methods_as_percent_of_their_mean": 5.1, "resistivity_that_one_such_boundary_across_a_line_every_10_nm_would_add_uOhm_cm": {"r²SCAN": 4.67, "PBEsol": 4.78, "LAK": 4.54}, "the_clean_boundary": {"r²SCAN_energy_J_m2": 1.65, "specific_resistance_fOhm_m2": {"r²SCAN": 0.445, "PBEsol": 0.456, "LAK": 0.432}}, "added_resistance": {"fOhm_m2": {"r²SCAN": 0.022, "PBEsol": 0.022, "LAK": 0.022}, "as_percent_of_the_clean": {"r²SCAN": 5.0, "PBEsol": 4.8, "LAK": 5.0}, "agreement": "Every method has the resistance rise.", "fOhm_m2_on_every_other_k_point": {"r²SCAN": 0.022, "PBEsol": 0.021, "LAK": 0.022}}, "the_boundary": {"about": "In r²SCAN, against the perfect crystal with as many atoms. An atom is disturbed if its dozen or so nearest neighbours lie, as a root mean square, over 0.27 Å from their places on either side. Those counts, the distances and the holes are of the host's atoms alone. A guest's neighbours reach to 1.25 times its shortest bond to another element, allowing for the atoms' sizes.", "guests": [{"height_over_the_boundary's_plane_A": -0.7, "neighbours_A": [["Rh", 1.95], ["Rh", 2.01], ["Rh", 2.01], ["Rh", 2.02], ["Rh", 2.08]], "Voronoi_volume_A3": 9.7, "Bader_charge_e": -0.55}], "the_guest_in_the_bulk": {"sort": "an added atom", "neighbours_A": [["Rh", 2.0], ["Rh", 2.0], ["Rh", 2.0], ["Rh", 2.0], ["Rh", 2.0], ["Rh", 2.0]], "Voronoi_volume_A3": 8.0, "Bader_charge_e": -0.59}, "farthest_that_a_host_atom_moved_A": 0.21, "with_the_guests": {"repeat's_area_A2": 91.9, "excess_volume_A3_per_A2": 0.4, "disturbed_atoms_per_nm2": 40.3, "thickness_of_their_layer_A": 6.5, "change_in_pairs_within_3.24_A_per_nm2": {"Rh–Rh": -25.0}, "shortest_distances_A": {"Rh–Rh": {"here": 2.45, "in_the_bulk": 2.69}}, "roomiest_hole's_distance_to_its_atoms_A": {"here": 2.13, "in_the_bulk": 1.9}}, "clean": {"repeat's_area_A2": 91.9, "excess_volume_A3_per_A2": 0.34, "disturbed_atoms_per_nm2": 39.2, "thickness_of_their_layer_A": 6.5, "change_in_pairs_within_3.24_A_per_nm2": {"Rh–Rh": -22.8}, "shortest_distances_A": {"Rh–Rh": {"here": 2.44, "in_the_bulk": 2.69}}, "roomiest_hole's_distance_to_its_atoms_A": {"here": 2.11, "in_the_bulk": 1.9}}}, "structure": {"repeat_in_the_plane_A": [[8.0623, 0.0, 0.0], [2.6874, 11.4019, 0.0]], "lower_crystal": {"fills_the_heights_below_A": -0.224, "vectors_A": [[-2.6874, 0.0, 0.0], [0.0, -11.4019, 0.0], [1.3437, -4.4341, 0.4479]], "atoms_A": [["Rh", 1.344, 5.701, 0.0]]}, "atoms_between_A": [["Rh", 4.027, 5.692, -0.018], ["Rh", 1.344, 5.701, 0.0], ["Rh", 6.722, 5.71, 0.018], ["Rh", 8.065, 1.272, 0.458], ["Rh", 5.373, 1.275, 0.466], ["Rh", 2.684, 1.285, 0.486], ["Rh", 6.714, 8.228, 0.852], ["Rh", 4.027, 8.221, 0.864], ["Rh", 9.402, 8.226, 0.878], ["Rh", 8.08, 3.797, 1.358], ["Rh", 2.693, 3.814, 1.374], ["Rh", 5.377, 3.81, 1.382], ["Rh", 6.72, 10.759, 1.759], ["Rh", 4.034, 10.764, 1.768], ["Rh", 9.398, 10.774, 1.77], ["Rh", 5.366, 6.333, 2.235], ["Rh", 2.681, 6.327, 2.238], ["Rh", 8.065, 6.328, 2.245], ["Rh", 6.709, 1.916, 2.715], ["Rh", 1.355, 1.912, 2.721], ["Rh", 4.03, 1.895, 2.73], ["Rh", 5.38, 8.851, 3.083], ["Rh", 8.039, 8.845, 3.087], ["Rh", 2.676, 8.851, 3.102], ["Rh", 6.751, 4.417, 3.591], ["Rh", 4.012, 4.42, 3.629], ["Rh", 1.369, 4.442, 3.637], ["Rh", 8.052, 11.385, 3.976], ["Rh", 10.732, 11.386, 3.985], ["Rh", 2.712, 0.002, 3.995], ["Rh", 6.735, 6.975, 4.461], ["Rh", 3.976, 6.97, 4.477], ["Rh", 9.429, 6.961, 4.536], ["Rh", 8.073, 2.538, 4.96], ["Rh", 5.402, 2.571, 5.013], ["Rh", 2.68, 2.573, 5.027], ["Rh", 4.04, 9.503, 5.255], ["Rh", 9.327, 9.459, 5.283], ["Rh", 6.709, 9.517, 5.366], ["Rh", 5.396, 5.131, 5.695], ["Rh", 8.107, 5.092, 5.817], ["Rh", 2.676, 5.138, 6.014], ["Rh", 1.36, 0.641, 6.115], ["Rh", 6.75, 0.555, 6.231], ["Rh", 4.028, 0.607, 6.381], ["Rh", 5.309, 7.679, 6.587], ["Rh", 8.024, 7.61, 6.705], ["C", 5.444, 1.901, 6.985], ["Rh", 2.615, 9.918, 7.29], ["Rh", 1.138, 3.042, 7.323], ["Rh", 4.013, 3.152, 7.428], ["Rh", 5.408, 10.119, 7.63], ["Rh", 8.018, 10.023, 7.654], ["Rh", 2.438, 7.386, 7.751], ["Rh", 6.702, 4.367, 7.756], ["Rh", 4.533, 5.728, 7.977], ["Rh", 6.823, 1.948, 8.441], ["Rh", 0.996, 0.504, 8.534], ["Rh", 2.317, 4.873, 8.772], ["Rh", 8.183, 6.322, 8.882], ["Rh", 5.986, 7.85, 9.055], ["Rh", 4.568, 0.845, 9.323], ["Rh", 3.724, 9.263, 9.388], ["Rh", 9.568, 10.854, 9.481], ["Rh", 2.429, 2.378, 9.639], ["Rh", 8.223, 3.82, 9.802], ["Rh", 5.988, 5.32, 10.029], ["Rh", 3.718, 6.797, 10.145], ["Rh", 9.524, 8.238, 10.175], ["Rh", 7.319, 9.769, 10.31], ["Rh", 5.105, 11.231, 10.549], ["Rh", 8.201, 1.349, 10.771], ["Rh", 5.927, 2.779, 10.819], ["Rh", 3.749, 4.262, 10.99], ["Rh", 1.485, 5.739, 11.143], ["Rh", 7.329, 7.243, 11.276], ["Rh", 5.116, 8.696, 11.487], ["Rh", 2.837, 10.187, 11.646], ["Rh", 5.959, 0.278, 11.761], ["Rh", 3.742, 1.723, 11.868], ["Rh", 1.508, 3.211, 12.052], ["Rh", 7.319, 4.676, 12.199], ["Rh", 5.085, 6.167, 12.363], ["Rh", 2.824, 7.642, 12.497], ["Rh", 8.65, 9.118, 12.604], ["Rh", 6.432, 10.602, 12.782], ["Rh", 1.508, 0.679, 12.954], ["Rh", 7.306, 2.168, 13.111], ["Rh", 5.071, 3.634, 13.229], ["Rh", 2.842, 5.113, 13.385], ["Rh", 8.659, 6.585, 13.534], ["Rh", 6.439, 8.064, 13.698], ["Rh", 4.188, 9.541, 13.84], ["Rh", 9.997, 11.025, 13.983], ["Rh", 5.075, 1.103, 14.141], ["Rh", 2.849, 2.576, 14.278], ["Rh", 8.669, 4.054, 14.435], ["Rh", 6.426, 5.531, 14.583], ["Rh", 4.175, 7.021, 14.73], ["Rh", 9.992, 8.493, 14.872], ["Rh", 7.774, 9.966, 15.037], ["Rh", 2.845, 0.039, 15.171], ["Rh", 0.598, 1.525, 15.319], ["Rh", 6.421, 3.004, 15.494], ["Rh", 4.185, 4.481, 15.627], ["Rh", 1.946, 5.955, 15.767], ["Rh", 7.771, 7.432, 15.935], ["Rh", 5.53, 8.911, 16.076], ["Rh", 3.281, 10.391, 16.216], ["Rh", 6.422, 0.473, 16.386], ["Rh", 4.182, 1.946, 16.528], ["Rh", 1.943, 3.419, 16.669], ["Rh", 7.771, 4.9, 16.825], ["Rh", 5.527, 6.38, 16.972]], "upper_crystal": {"fills_the_heights_above_A": 17.046, "vectors_A": [[8.0623, 0.0, 0.0], [2.6874, 11.4019, 0.0], [-2.2395, 1.478, 0.1493]], "atoms_A": [["Rh", 5.527, 6.379, 16.972]]}}, "run_times": ["relaxations of the guest in the boundary's holes, on the learned potential PET-MAD (224 atoms): 795 s on 32 vCPUs (AMD EPYC).", "r²SCAN relaxation of the boundary with its guest, in our DFT code (224 atoms): 169 s on 32 vCPUs (AMD EPYC).", "r²SCAN single points of the grains' perfect crystals, in our DFT code (1 atoms): 13 s on 16 vCPUs (AMD EPYC 9755).", "r²SCAN relaxation of the clean boundary, in our DFT code (222 atoms): 232 s on 32 vCPUs (Intel Xeon).", "relaxations of the guest in the perfect crystal's holes, on the learned potential PET-MAD (145 atoms): 53 s on 32 vCPUs (Intel Xeon).", "r²SCAN relaxation of the guest in the perfect crystal, in our DFT code, 3 runs (144 to 145 atoms): 11 to 31 s each on one H200.", "r²SCAN single point of the perfect supercell, in our DFT code, 2 runs (144 atoms): 12 to 71 s each on one H200.", "r²SCAN single point of the guest in the perfect crystal, in our DFT code (145 atoms): 90 s on one H200.", "PBEsol relaxation of the bulk, in our DFT code (1 atoms): 6 s on 16 vCPUs (AMD EPYC).", "PBEsol single point of the guest in the perfect crystal, in our DFT code (145 atoms): 71 s on one H200.", "PBEsol single point of the perfect supercell, in our DFT code (144 atoms): 40 s on one H200.", "RPBE relaxation of the bulk, in our DFT code (1 atoms): 6 s on 16 vCPUs (AMD EPYC).", "RPBE single point of the guest in the perfect crystal, in our DFT code (145 atoms): 49 s on one H200.", "RPBE single point of the perfect supercell, in our DFT code (144 atoms): 49 s on one H200.", "r²SCAN single point of the bicrystal with its guests, in our DFT code (224 atoms): 106 s on one H100.", "r²SCAN single points of the grains' perfect crystals, in our DFT code (1 atoms): 19 s on one H100.", "PBEsol single point of the bicrystal with its guests, in our DFT code (224 atoms): 81 s on one H100.", "PBEsol single points of the grains' perfect crystals, in our DFT code (1 atoms): 16 s on one H100.", "RPBE single point of the bicrystal with its guests, in our DFT code (224 atoms): 51 s on one H100.", "RPBE single points of the grains' perfect crystals, in our DFT code (1 atoms): 16 s on one H100.", "r²SCAN single point of the bicrystal, in our DFT code (222 atoms): 110 s on one H100.", "PBEsol single point of the bicrystal, in our DFT code (222 atoms): 60 s on one H100.", "RPBE single point of the bicrystal, in our DFT code (222 atoms): 52 s on one H100.", "r²SCAN transmission in our DFT code, 2 runs (312 to 313 atoms): 294 s each on one H100.", "PBEsol transmission in our DFT code, 2 runs (312 to 313 atoms): 249 to 257 s each on one H100.", "LAK transmission in our DFT code, 2 runs (312 to 313 atoms): 326 to 343 s each on one H100.", "r²SCAN relaxation of the boundary with its guests taken out again, in our DFT code (222 atoms): 17 s on one H100."]}